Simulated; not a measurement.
{"film": "amorphous In–Ga oxide (In:Ga = 1:1)", "defect": "one added F", "series": "Added F atoms in amorphous In–Ga oxide (In:Ga = 1:1), from site to site", "method": "Plane-wave PAW DFT in our DFT code, at the one k-point (¼, ¼, ¼) and at the film's own fixed lattice. r²SCAN found the structures, with the middle of a smooth cutoff at 330 eV in the searches and then at 540 eV. HSE06, DD-PBE0 and HISS are single points at those structures, at 510 eV. DD-PBE0 has 1/ε∞ = 0.275 of exact exchange, by the film's calculated ε∞, and HISS is a double range-separated hybrid. An even number of electrons was relaxed without spin, and then tested for a lower magnetic state in r²SCAN, but not in the hybrids. \"HSE06, relaxed\" is no single point, but has each structure converged again in HSE06. At each charge DFT relaxed starting structures about the site. Where a first round of those gave a form of the wanted sort, with an even number of electrons, a learned potential proposed more. The lowest form of that sort was taken, which needn't be the lowest in the cell. Where hops were searched, it then settled, step by step, into any lower minimum that it reaches with its charge kept, either over less than 0.2 eV or, if that minimum is no hop away, by a way no higher than its lowest hop. The film wasn't annealed about it. Only the ion F⁻ was searched, between the film's atoms or in the place of an O that it pushes out. The first starts lay within about 3.5 Å of the chosen O, and were followed wherever they relaxed to. A formation energy has the Fermi level at the same method's conduction edge, counts F from ½F₂ at rest, and has Kumagai and Oba's correction for a charge's images. The edges are from a 2×2×2 mesh through Γ. Electrons that spread over more than a quarter of the atoms are the band's, and give no value. Atoms' charges and spins, lengths and harmonic wavenumbers are r²SCAN's, the last with all but the defect's own atoms held. A free energy adds the ideal gases, those atoms' modes and an O₂'s spin states, less the chosen O's three modes for each O of the film that those atoms include or replace, and no other change in the film's vibrations or edges. To see whether the glass itself had relaxed, each of r²SCAN's forms was undone and relaxed, which can miss a gain. A form one hop away wasn't, and may include one. It's the end of a hop that was recorded, and others may end lower. In, Ga and Zn count as bonded to O, F or N within 2.65, 2.35 and 2.5 Å, and to Cl within 0.35 more. Two anions are bonded within 2.1 Å, or 2.3 with Cl. A metal's count of O leaves out an added O₂. Its bond to O is broken or made if it passes that length by 0.15 Å on both sides. Coordinates are in Å from the middle of the defect's anions, or from the O that has most of a lone hole, as are a form's distances to the chosen site and to other forms. The film's change leaves out any atom that is added or taken out, with its bonds.", "film's_making": "The film is modelled by 8 cubic, periodic and stoichiometric cells of 180 atoms, with no surface and no hydrogen of their own. A learned potential cooled each from a melt, at 10 K/ps from 1,900 to 700 K, at no pressure. r²SCAN relaxed the cells to zero pressure, though a cube keeps a shear stress of about 1 GPa, and aged them: it put a vacancy (neutral, and +2) or a proton at each O, or a hydride beside each metal atom, relaxed, undid that and relaxed again, and kept any form that was over 0.04 eV lower with no O–O or metal–metal bond. A wider search can still find lower ones. A sputtered or ALD film isn't made so, and its structure may differ.", "known_errors": "At 30 sites of ten such defects in three compositions, r²SCAN's search was repeated with up to twice the starts and other random shakes. Of their 55 forms, 51 kept their energy within 0.05 eV. The other four differed by 0.3 to 0.5 eV (20 to 35% of r²SCAN's mean gap), two each way, so a search can miss a lower form. In cells four times as large, relaxed again in r²SCAN at the lower cutoff and with no new search, 55 formation energies moved by 0.13 eV, and 39 levels by 0.12 (root mean squares; both about 9% of that gap). Those of charged added O, of two holes and of two trapped electrons moved by up to 0.5. At the same structures, 16 r²SCAN levels differed in VASP by 0.04 eV, and 47 formation energies by 0.08 (root mean squares; 3 and 6% of that gap).", "lab_check": "No energy or level of this defect in an amorphous film was compared with a measurement, so those and their trends with composition are unchecked. In crystals, the enthalpies of making ZnF₂ and GaF₃ from their metals' oxides and F₂, with O₂ given off, were compared with measured ones, at 298 K and with r²SCAN's harmonic modes. HSE06's were 2.5% off (0.05 eV for each F; a root mean square), within our bar of 0.2 eV, r²SCAN's and DD-PBE0's 3%, and HISS's 6%. HSE06's gap of amorphous InGaZnO₄ is 21% under measured ones, and DD-PBE0's and HISS's are 8 to 9% over.", "cell": {"atoms": "In36 Ga36 O108", "side_Å": 13.23, "film's_density_g/cm³": 6.02}, "site": "cell 6, site 76, an O that was chosen at random, apart from its cell's others", "cell's_gap_eV": {"r²SCAN": 1.8, "HSE06": 2.84, "DD-PBE0": 3.78, "HISS": 3.79, "HSE06, relaxed": 2.9}, "calculated_static_permittivity_in_the_correction": 12.9, "charges": [{"charge": "−1", "starting_structures": "45", "it_is": "a fluoride ion", "its_anions": [{"atom": "F", "its_metals_(and_how_many_O_each_has)": "Ga at 1.99 Å (5 O), In at 2.11 Å (4 O)", "Bader_charge_e": -0.79}], "from_the_chosen_site_Å": 5.27, "film's_change": {"furthest_move": "In by 1.25 Å", "move_over_0.5_Å": "1 In", "bonds_broken": "1 In–O and 1 Ga–O", "bonds_made": "2 In–O"}, "atoms_within_3.5_Å_xyz": "F 0.00 0.00 0.00; Ga 0.66 0.90 1.65; In -1.60 -0.09 -1.38; O 0.01 -0.72 2.58; O 2.37 0.62 -1.18; O -1.28 -2.40 -0.63; O -0.96 1.64 2.18; O -2.10 1.84 -0.81; O 1.51 2.40 0.69; O 2.55 0.25 1.81; O 2.31 -2.14 -0.02; In 0.58 -3.13 -0.08; O 0.23 2.35 -2.39; O 0.91 -2.11 -2.63; Ga 3.15 1.47 0.31", "its_own_atoms'_wavenumbers_cm⁻¹": [408, 237, 207], "formation_energy_eV": {"r²SCAN": -3.04, "HSE06": -2.98, "DD-PBE0": -3.4, "HISS": -3.58, "HSE06, relaxed": -3.0}, "of_which_the_images'_correction_in_r²SCAN_eV": 0.07, "to_add_for_a_free_energy_eV": {"against": "1 bar of F₂", "100 °C": 0.32, "250 °C": 0.45}}], "note_on_the_runs": "A run of rough relaxations has up to four, with the time of all and the steps of the longest.", "run_times": ["rough r²SCAN relaxations of a search, in our DFT code, 13 runs (180 to 181 atoms): 84 to 933 s each on 4 vCPUs (AMD EPYC, Intel Xeon).", "relaxations with a learned potential, and not DFT (181 atoms): 7 s on one shared H100.", "r²SCAN relaxation and single point, in our DFT code, 2 runs (180 to 181 atoms): 230 to 306 s each on 8 vCPUs (AMD EPYC).", "single points in HSE06, DD-PBE0, HISS, with the search for lower states, in our DFT code (181 atoms): 53 s on one H100.", "HSE06 relaxation and single point, in our DFT code (181 atoms): 26 s on one H100.", "r²SCAN force constants by finite differences, in our DFT code, 2 runs (180 to 181 atoms): 306 to 752 s each on 8 vCPUs (AMD EPYC, Intel Xeon).", "the molecule F₂ in each method, with its modes, in our DFT code (2 atoms): 213 s on 8 vCPUs (Intel Xeon).", "rough r²SCAN relaxations of a search, in our DFT code (180 atoms): 53 s on 8 vCPUs (AMD EPYC).", "single points in HSE06, DD-PBE0, HISS, with the search for lower states, in our DFT code (180 atoms): 57 s on one H200.", "HSE06 relaxation and single point, in our DFT code (180 atoms): 28 s on one H200.", "single points in r²SCAN, HSE06, DD-PBE0, HISS, with the search for lower states, in our DFT code (180 atoms): 139 s on one H200.", "single points in HSE06, with the search for lower states, in our DFT code (180 atoms): 39 s on one H200."]}